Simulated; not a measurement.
{"material": "amorphous Ta₇₁Bi₂₉ oxide", "nominal_atomic_percent": {"Bi": 9.03, "O": 68.85, "Ta": 22.12}, "how_its_cells_were_made": "The learned potential PET-MAD-S 1.6 cooled 6 melts of about 100 atoms (starting temperature 4300 to 4500 K) at 94 to 99 K/ps, with its pressure corrected to DFT's, to 45% of their starting temperature, and then to 300 K in a few ps. VASP, in r²SCAN+rVV10 without spin, then relaxed each glass's atoms and volume at 0 K. Springs kept the hot anions from pairing. So fast a quench leaves more disorder than a real glass has, and the composition may really crystallise or unmix.", "cell": "Number 3 of 6. One cell's values scatter about the glass's.", "atoms_in_the_cell": {"Bi": 9, "O": 71, "Ta": 23}, "structure": {"method": "A learned potential's quench, last relaxed in r²SCAN+rVV10 by our DFT code.", "cubic_cell_side_angstrom": 11.305, "positions_angstrom": {"Bi": [[2.66, 11.16, 5.4], [6.15, 9.03, 10.42], [8.93, 3.0, 6.68], [9.73, 9.81, 11.3], [10.27, 6.52, 9.33], [9.65, 8.09, 4.84], [6.73, 6.81, 7.65], [0.55, 1.06, 8.72], [1.58, 8.13, 3.71]], "O": [[5.1, 7.73, 3.46], [7.79, 2.86, 8.65], [10.67, 3.59, 5.09], [2.11, 2.75, 8.48], [1.07, 2.36, 10.79], [1.42, 9.96, 9.42], [4.68, 10.38, 6.25], [2.42, 7.5, 10.77], [8.83, 5.23, 10.1], [4.62, 7.08, 7.68], [7.45, 4.26, 0.88], [3.49, 2.34, 5.93], [6.63, 9.15, 8.03], [2.16, 7.7, 8.24], [3.43, 11.07, 0.12], [3.57, 5.0, 3.32], [6.69, 10.17, 3.48], [6.08, 5.22, 3.34], [1.76, 9.2, 5.79], [5.68, 0.51, 8.71], [4.11, 2.59, 10.24], [4.33, 4.77, 5.9], [1.53, 11.02, 7.34], [8.35, 8.11, 6.51], [9.56, 0.25, 1.47], [6.48, 6.89, 1.12], [7.24, 1.57, 2.39], [9.17, 5.8, 5.51], [8.13, 10.82, 6.78], [1.6, 9.57, 1.05], [6.23, 6.56, 5.51], [10.33, 1.28, 7.0], [8.85, 1.09, 4.38], [8.32, 4.13, 3.41], [3.24, 4.97, 8.7], [0.18, 5.06, 1.73], [10.23, 4.51, 7.57], [10.66, 8.86, 8.68], [1.22, 5.13, 10.41], [3.85, 5.39, 10.99], [5.57, 6.93, 10.06], [10.43, 9.76, 6.49], [2.94, 7.08, 4.89], [1.75, 3.19, 3.5], [1.57, 4.67, 6.43], [5.08, 3.15, 7.71], [3.62, 1.3, 2.59], [6.22, 4.38, 9.96], [5.16, 9.21, 1.12], [8.48, 7.74, 9.12], [0.06, 7.18, 6.69], [6.34, 1.3, 6.11], [7.93, 9.62, 1.46], [6.87, 2.02, 10.86], [6.97, 4.06, 5.72], [9.42, 10.08, 3.98], [5.28, 2.86, 3.81], [2.15, 6.99, 2.01], [9.74, 2.65, 10.94], [7.95, 7.35, 3.51], [10.94, 0.19, 10.69], [5.12, 3.84, 1.43], [0.2, 5.79, 4.2], [8.57, 10.41, 9.57], [2.6, 3.56, 0.98], [4.16, 9.0, 9.67], [10.93, 7.29, 0.08], [0.46, 0.33, 4.67], [1.09, 0.81, 1.79], [10.49, 2.65, 2.28], [2.82, 9.97, 3.38]], "Ta": [[6.81, 3.4, 2.5], [2.65, 11.14, 1.85], [8.89, 9.38, 7.97], [3.05, 3.8, 7.1], [8.17, 11.21, 2.89], [7.61, 5.68, 4.42], [10.96, 1.57, 0.74], [3.5, 3.25, 2.57], [10.14, 0.13, 5.42], [1.09, 6.31, 0.65], [11.14, 5.4, 6.08], [6.37, 8.53, 2.35], [5.75, 2.32, 9.4], [3.65, 6.82, 9.23], [2.57, 9.45, 10.72], [1.01, 9.03, 7.55], [4.48, 6.18, 4.47], [5.48, 2.9, 5.75], [8.2, 3.53, 10.44], [5.7, 5.39, 0.18], [0.07, 3.93, 3.33], [2.46, 3.65, 10.35], [6.18, 10.88, 7.13]]}}, "density": {"method": "The volume that VASP's r²SCAN+rVV10 gave after the learned potential's quench.", "known_error": "It was 4% from the measured density (root mean square) in 45 oxide glasses and dense films.", "g_per_cm3": 8.25}, "thermal_conductivity": {"method": "Calculated by the harmonic theory of Allen and Feldman, in r²SCAN+rVV10 without spin, by our plane-wave PAW DFT code. That relaxed the cell's atoms again at its volume, to 0.003 eV/Å, and found its force constants by perturbation theory, at 500 eV and Γ. They were interpolated to 4×4×4 wavevectors, with the long-ranged forces of the Born charges. A mode's diffusivity sums its couplings to the others by the heat flux, and we gave that sum's delta function a Gaussian's standard deviation of 1 meV, which is four spacings of the lower half of the modes. The modes have Bose–Einstein statistics, and the structure is frozen at every temperature. Anharmonicity, the long free paths of sound waves, any electrons' heat and a film's interfaces are left out.", "known_error": "It usually reads low, and it failed its check on films. For about 55 bulk oxide glasses at room temperature, it gave a median 0.8 of the measured value, and 0.65 to 1.1 for eight in ten. About a quarter of those were measured as diffusivities, which we multiplied by our own heat capacities. For 19 oxide and nitride films the median was 0.8 too, but that range was 0.5 to 1.6, and it predicted the changes between one laboratory's films no better than assuming none. In–Zn and In–Ga–Zn oxides read 0.45 to 0.75, and no oxide of Hf or Zr could be checked. Other temperatures are nearly unchecked, and the cold values can be much lower still, as Si₃N₄'s was at 100 K.", "cautions": ["Some of these results are doubtful; see the notes after them."], "at_300_k_w_per_m_k": 0.678, "along_x_y_and_z_at_300_k_w_per_m_k": [0.644, 0.66, 0.73], "by_temperature_w_per_m_k": {"100 K": 0.339, "150 K": 0.463, "200 K": 0.558, "250 K": 0.627, "300 K": 0.678, "400 K": 0.743, "500 K": 0.78, "600 K": 0.802}, "notes_on_the_results": {"cautions": ["In this cell, some interpolated modes away from Γ are imaginary, and are left out."]}}, "dielectric_response": {"method": "Perturbation theory in r²SCAN+rVV10 by our DFT code, on a shifted 2×2×2 mesh, with the ions' part from the harmonic modes at Γ. One soft mode can dominate that part in a cell.", "known_error": "These weren't themselves checked against measurements. In 356 oxide cells both constants were a median 2% above those of a method in VASP, whose static constant erred by about 25% against measured oxides. That one was 1.6 to 1.8 times too high for five of nine films with much La or Zr, and only 0.4 to 0.6 of the four highest measured constants, those of Nb₂O₅, SrTa₂O₆, LaLuO₃ and a bismuth borate.", "electronic_dielectric_constant": 4.79, "static_dielectric_constant": 27.3, "mean_born_charges_e": {"Bi": 4.5, "O": -2.62, "Ta": 6.31}}, "run_times": ["r²SCAN+rVV10 relaxation, perturbation theory with a field and Allen–Feldman sums in our DFT code (103 atoms): 687 s on 16 vCPUs (AMD EPYC)."]}